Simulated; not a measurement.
{"formula": "MoN", "space_group": "P6_3/mmc", "property": "dilute substitutional solute", "of": {"solute": "Cu"}, "method": {"name": "r²SCAN supercell, relaxed in a fixed cell and corrected for its strain", "program": "dft", "known_error": "In pure non-magnetic metals, plain r²SCAN missed 22 measured heats of solution by 0.13 eV on average and up to 0.5, 32 changes of volume by 0.6 Å³ and up to 3.8, with transition metals' the worst, and 18 bindings with a vacancy by 0.07 eV and up to 0.2, and all three heats at saturation were 0.3 to 0.7 eV too high; no compound was checked."}, "notes": ["One atom of Cu took the place of one of Mo or N in a supercell of 96 atoms that repeats every 9.9 Å, and the atoms were relaxed in the fixed cell. Each of three unlike sites was calculated.", "No site between the atoms was calculated. Each relaxation kept its starting symmetry, so a lower form with less would have been missed. Zero-point motion and the entropy of vibrations are left out.", "An element's sites are numbered in the order in which the structure lists them."], "caution": "The crystal's structure or ground state is in some doubt; see the notes after the results.", "structure": {"cell": {"a": 2.846, "c": 11.392}, "sites": [["Mo", "2a", 0, 0, 0], ["Mo", "2b", 0, 0, 0.25], ["N", "4f", "1/3", "2/3", 0.1302]], "relaxed_in": "r²SCAN", "starting_structure": "a calculated one from the Materials Project"}, "values": {"replaces": "Mo", "site": ["Mo", "2a", 0, 0, 0], "heat_of_solution_from_its_element_eV": 1.07, "chemical_potential_of_the_replaced_atom_for_that_heat_from_its_element_eV": 0.0, "heat_of_solution_at_saturation_eV": 1.07, "change_of_volume_Å3_per_solute_atom": -0.7}, "ground_state": {"method": "r²SCAN", "program": "dft", "energy_above_hull_meV_per_atom": 47, "magnetic_order": "none"}, "notes_on_the_results": {"notes": ["Its heat of solution on Mo1 is 1.07 eV, counted from fcc Cu (space group Fm-3m). That is for the growth of the host that favours the solute most, with a chemical potential, counted from the element at 0 K, of 0.00 eV for Mo, in equilibrium with solid Mo₅N₆ (structure by analogy). It would be 1.91 eV on Mo2 and 3.15 eV on N, in the growth that favours each. None of the compounds of Cu that were calculated would form first in that growth, so the heat at saturation is the same. The higher that is, the less dissolves. The host lies 47 meV per atom above its competing phases, which set the chemical potentials. Its own atoms' are on average that much higher, and one element's may be several times that, which would shift the heats.", "Relaxing moves the nearest atoms: 6 N by 0.03 Å outwards on average. By the cell's stress and the host's bulk modulus, each atom of Cu would shrink the crystal by 0.7 Å³, or 7% of a mean atom's volume. The Cu has next to no moment.", "The remaining notes are on the crystal's structure and ground state.", "Another structure of this formula, a measured one (COD 1532798) in space group P6_3mc, lies 14 meV per atom below the crystal."]}, "run_times": {"this_property": ["Choice of a supercell: 2 s on 16 vCPUs (Intel Xeon).", "r²SCAN single point, 3 runs (8 atoms, 2,160 k-points): 9 to 11 s each on 4 vCPUs (AMD EPYC), summing to 30 s.", "r²SCAN single point, 6 runs (96 atoms): from 47 s (3×3×3 k-mesh, spin-polarised) to 2.8 min (180 k-points) on 16 vCPUs (AMD EPYC), summing to 9.5 min.", "r²SCAN relaxation in a fixed cell, 6 runs (96 atoms, 3×3×3 k-mesh): from 39 s (4 steps) to 86 s (7 steps) on 16 vCPUs (AMD EPYC), summing to 6.6 min.", "Together these used 4.3 vCPU-hours.", "Its runs, timed or not, include those on the perfect crystal, but not any shared ones behind its elements' energies and its competing phases."]}}